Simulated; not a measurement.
{"material": "PtSe₂ on WSi₂N₄", "family": "stacked monolayers of unlike semiconductors", "design": {"first": "WSi2N4", "second": "PtSe2"}, "what": "The band offsets of one monolayer on another. The barrier for an electron is the second sheet's conduction edge less the first's, and for a hole the first's valence edge less the second's. Where a sheet's two faces are of different elements, the one named last faces the other sheet. A polar sheet's free structure may be given either way up. No sheet's stability was tested. Structures are Cartesian, in Å.", "method": "Each free sheet is relaxed in r²SCAN+rVV10 within its structure type, after a rough relaxation in PBEsol. Its band edges against the vacuum are HSE06's, with r²SCAN's shift by spin–orbit coupling. A slightly strained common cell, relaxed in r²SCAN+rVV10, adds the dipole that joining makes. It stands for a twisted or incommensurate stack, on which the spacing and binding depend. The sheets' mixing of states and screening of each other are left out, as are excitons, and an alloy is one ordered cell. All is in VASP, without spin polarisation.", "check_against_measurements": {"summary": "No barrier for electrons was scored against a measurement in this family. Five between dichalcogenides of Mo, W or Pt were missed by 0.07 eV on average (Baranowski 2017, Li 2021, Catanzaro 2023, Zhao 2024, Zhang 2025). The one that was found for another sheet, from MoS₂ into BN, is converted from two measurements for holes that disagree (Xing 2020, Huberich 2026), and the calculation is 1.3 eV under their mean. The barrier for holes failed its check, mostly through doubtful measurements that it missed by up to 2.8 eV, as from WSe₂ into SnS₂ (Zribi 2019). It was 0.4 to 0.5 eV too small into BN from three dichalcogenides (Ulstrup 2019, Sushko 2020, Magorrian 2022), and 0.4 too large from MoSe₂ into PbI₂ (Xiao 2020). From WS₂ into GaS it is 0.97 eV, against 0.58 for stoichiometric GaS and 0.92 for a sulphur-poor film (Lu 2021). The least change below is a guess from those misses. No binding energy was checked.", "properties": {"barrier for electrons": {"bar": "unchecked", "least_change_taken_as_resolved": "0.6 eV"}}, "failed": {"barrier for holes": "an error in a change of 1.12 eV, against a bar of 0.35 and 1.07 for predicting no change, mostly through three doubtful measurements among nine"}}, "caution": "Some of these results are doubtful; see the notes after them.", "first": {"name": "WSi2N4", "formula": "WSi2N4", "structure_type": "seven planes, like MoSi₂N₄", "edges_against_the_facing_vacuum_eV": {"r2SCAN": {"valence": -5.199, "conduction": -2.913}, "HSE06": {"valence": -5.583, "conduction": -2.824}, "HSE06_with_spin_orbit_shift": {"valence": -5.598, "conduction": -2.868}}, "edges_in_this_cell's_zone": ["Γ", "K"], "gap_eV": 2.73, "least_direct_gap_eV": 2.76, "vacuum_rise_from_far_to_facing_side_eV": 0.0, "before_relaxing": {"symbols": ["N", "Si", "N", "W", "N", "Si", "N"], "cell": [[2.9484, 0.0, 0.0], [-1.4742, 2.553389, 0.0], [0.0, 0.0, 21.318539]], "positions": [[1.4742, 0.85113, 7.0], [0.0, 1.70226, 7.643982], [0.0, 1.70226, 9.463982], [0.0, 0.0, 10.659269], [0.0, 1.70226, 11.854557], [0.0, 1.70226, 13.674557], [1.4742, 0.85113, 14.318539]]}, "relaxed": {"symbols": ["N", "Si", "N", "W", "N", "Si", "N"], "cell": [[2.895136, 0.0, 0.0], [-1.447568, 2.507261, 0.0], [0.0, 0.0, 20.969224]], "positions": [[1.447568, 0.835754, 7.0], [0.0, 1.671507, 7.492922], [0.0, 1.671507, 9.227917], [0.0, -0.0, 10.484612], [0.0, 1.671507, 11.741307], [0.0, 1.671507, 13.476302], [1.447568, 0.835754, 13.969224]]}}, "second": {"name": "PtSe2", "formula": "PtSe2", "structure_type": "octahedra, like CdI₂", "edges_against_the_facing_vacuum_eV": {"r2SCAN": {"valence": -5.928, "conduction": -4.34}, "HSE06": {"valence": -6.099, "conduction": -4.167}, "HSE06_with_spin_orbit_shift": {"valence": -5.895, "conduction": -4.154}}, "edges_in_this_cell's_zone": ["Γ", "0.49 Å⁻¹ from Γ"], "gap_eV": 1.741, "least_direct_gap_eV": 2.075, "vacuum_rise_from_far_to_facing_side_eV": 0.0, "before_relaxing": {"symbols": ["Se", "Pt", "Se"], "cell": [[3.6608, 0.0, 0.0], [-1.8304, 3.170346, 0.0], [0.0, 0.0, 16.888908]], "positions": [[-0.0, 2.113564, 7.0], [0.0, 0.0, 8.444454], [1.8304, 1.056782, 9.888908]]}, "relaxed": {"symbols": ["Se", "Pt", "Se"], "cell": [[3.688999, 0.0, 0.0], [-1.844499, 3.194767, 0.0], [0.0, 0.0, 16.65252]], "positions": [[-0.0, 2.129845, 7.0], [-0.0, 0.0, 8.32626], [1.844499, 1.064922, 9.65252]]}}, "alignment": "type II, with electrons in PtSe₂ and holes in WSi₂N₄, 1.61 eV apart", "barriers_from_first_into_second_eV": {"electron": -1.116, "hole": 0.126}, "stack": {"principal_strains": [[-0.0182, -0.0182], [0.0193, 0.0193]], "spacing_A": 3.416, "rigid_binding_meV_per_A2": 16.88, "rise_of_second_sheet_by_the_dipole_eV": 0.171, "before_relaxing": {"symbols": ["N", "Si", "N", "W", "N", "Si", "N", "N", "Si", "N", "W", "N", "Si", "N", "N", "Si", "N", "W", "N", "Si", "N", "N", "Si", "N", "W", "N", "Si", "N", "N", "Si", "N", "W", "N", "Si", "N", "N", "Si", "N", "W", "N", "Si", "N", "N", "Si", "N", "W", "N", "Si", "N", "Se", "Pt", "Se", "Se", "Pt", "Se", "Se", "Pt", "Se", "Se", "Pt", "Se"], "cell": [[7.520224, 0.0, 0.0], [3.760111, 6.512705, 0.0], [0.0, 0.0, 26.753744]], "positions": [[8.057382, 5.892448, 7.0], [7.520223, 4.341804, 7.492922], [7.520223, 4.341804, 9.227917], [9.1317, 4.651932, 10.484612], [7.520223, 4.341804, 11.741307], [7.520223, 4.341804, 13.476302], [8.057382, 5.892448, 13.969224], [5.908746, 4.031675, 7.0], [5.371588, 2.481031, 7.492922], [5.371588, 2.481031, 9.227917], [6.983064, 2.791159, 10.484612], [5.371588, 2.481031, 11.741307], [5.371588, 2.481031, 13.476302], [5.908746, 4.031675, 13.969224], [3.760111, 2.170902, 7.0], [3.222953, 0.620258, 7.492922], [3.222953, 0.620258, 9.227917], [4.834429, 0.930386, 10.484612], [3.222953, 0.620258, 11.741307], [3.222953, 0.620258, 13.476302], [3.760111, 2.170902, 13.969224], [1.611476, 0.310129, 7.0], [4.834429, 5.27219, 7.492922], [4.834429, 5.27219, 9.227917], [6.445905, 5.582319, 10.484612], [4.834429, 5.27219, 11.741307], [4.834429, 5.27219, 13.476302], [1.611476, 0.310129, 13.969224], [3.222952, 4.962061, 7.0], [2.685794, 3.411417, 7.492922], [2.685794, 3.411417, 9.227917], [4.29727, 3.721546, 10.484612], [2.685794, 3.411417, 11.741307], [2.685794, 3.411417, 13.476302], [3.222952, 4.962061, 13.969224], [8.594541, 3.101288, 7.0], [8.057383, 1.550644, 7.492922], [8.057383, 1.550644, 9.227917], [2.148635, 1.860773, 10.484612], [8.057383, 1.550644, 11.741307], [8.057383, 1.550644, 13.476302], [8.594541, 3.101288, 13.969224], [6.445905, 1.240515, 7.0], [9.668859, 6.202577, 7.492922], [9.668859, 6.202577, 9.227917], [0.0, 0.0, 10.484612], [9.668859, 6.202577, 11.741307], [9.668859, 6.202577, 13.476302], [6.445905, 1.240515, 13.969224], [4.070112, 2.340902, 19.753744], [2.190056, 3.426353, 18.427484], [2.190056, 1.255452, 17.101224], [7.830224, 2.340902, 19.753744], [5.950167, 3.426353, 18.427484], [5.950168, 1.255452, 17.101224], [5.950168, 5.597255, 19.753744], [0.31, 0.17, 18.427484], [4.070111, 4.511804, 17.101224], [9.710279, 5.597255, 19.753744], [4.070112, 0.17, 18.427484], [7.830223, 4.511804, 17.101224]]}, "relaxed": {"symbols": ["N", "Si", "N", "W", "N", "Si", "N", "N", "Si", "N", "W", "N", "Si", "N", "N", "Si", "N", "W", "N", "Si", "N", "N", "Si", "N", "W", "N", "Si", "N", "N", "Si", "N", "W", "N", "Si", "N", "N", "Si", "N", "W", "N", "Si", "N", "N", "Si", "N", "W", "N", "Si", "N", "Se", "Pt", "Se", "Se", "Pt", "Se", "Se", "Pt", "Se", "Se", "Pt", "Se"], "cell": [[7.520224, 0.0, 0.0], [3.760111, 6.512705, 0.0], [0.0, 0.0, 27.012106]], "positions": [[8.057295, 5.892337, 7.000043], [7.520086, 4.341777, 7.512856], [7.519974, 4.341854, 9.241747], [9.131316, 4.651839, 10.51311], [7.520301, 4.341762, 11.785517], [7.520637, 4.342088, 13.516535], [8.057676, 5.894888, 14.025734], [5.908627, 4.031726, 7.000087], [5.371668, 2.481027, 7.512584], [5.371684, 2.481409, 9.241698], [6.983211, 2.791382, 10.513246], [5.371039, 2.481665, 11.783122], [5.372116, 2.481072, 13.512286], [5.908378, 4.031009, 14.028526], [3.759991, 2.170874, 7.001153], [3.222759, 0.619974, 7.512538], [3.223016, 0.619754, 9.241598], [4.834298, 0.930579, 10.512613], [3.222901, 0.620896, 11.784044], [3.222218, 0.62086, 13.513693], [3.76087, 2.17157, 14.027869], [1.611338, 0.309926, 7.000666], [4.834174, 5.272137, 7.512843], [4.834308, 5.271989, 9.241816], [6.445871, 5.582101, 10.513767], [4.834117, 5.271093, 11.783325], [4.833204, 5.270889, 13.51298], [1.610274, 0.30817, 14.023074], [3.222712, 4.962139, 7.000614], [2.685521, 3.411555, 7.512468], [2.685348, 3.411377, 9.241491], [4.296976, 3.721607, 10.512733], [2.685702, 3.410789, 11.783599], [2.685659, 3.411407, 13.51301], [3.220207, 4.963413, 14.021384], [8.594307, 3.101255, 7.0], [8.057344, 1.550476, 7.512747], [8.057481, 1.550543, 9.241573], [2.148788, 1.860585, 10.512436], [8.058721, 1.550855, 11.781719], [8.058742, 1.549992, 13.510326], [8.595429, 3.099799, 14.026856], [6.445901, 1.240597, 7.000655], [9.668773, 6.202685, 7.512722], [9.668691, 6.202738, 9.24154], [3.7e-05, -0.000162, 10.512641], [9.668058, 6.202738, 11.78118], [9.668264, 6.203567, 13.509546], [6.447975, 1.24044, 14.016505], [4.069608, 2.341221, 20.012106], [2.191215, 3.42652, 18.724331], [2.19089, 1.258144, 17.439348], [7.832055, 2.340364, 20.011425], [5.951123, 3.426023, 18.727675], [5.946046, 1.255214, 17.443354], [5.94897, 5.597326, 20.011648], [0.310896, 0.169919, 18.724172], [4.075456, 4.509821, 17.440326], [9.71034, 5.597948, 20.011319], [4.070003, 0.170209, 18.726592], [7.829234, 4.511616, 17.43881]]}}, "notes_on_the_results": {"warnings": ["One barrier is too near zero for this method to settle the type of alignment."]}, "run_times": ["r²SCAN+rVV10 relaxation of a free sheet in VASP, on 11×11 k-points (7 atoms): 219 s on 16 vCPUs (AMD EPYC).", "r²SCAN and HSE06 bands of a free sheet in VASP, on 18×18 k-points (7 atoms): 476 s on 16 vCPUs (Intel Xeon).", "r²SCAN bands of a free sheet with spin–orbit coupling in VASP, on 36×36 k-points (7 atoms): 925 s on 16 vCPUs (AMD EPYC).", "r²SCAN+rVV10 relaxation of a free sheet in VASP, on 9×9 k-points (3 atoms): 258 s on 16 vCPUs (Intel Xeon).", "r²SCAN and HSE06 bands of a free sheet in VASP, on 12×12 k-points (3 atoms): 101 s on 16 vCPUs (AMD EPYC).", "r²SCAN bands of a free sheet with spin–orbit coupling in VASP, on 24×24 k-points (3 atoms): 111 s on 16 vCPUs (AMD EPYC).", "r²SCAN+rVV10 search for the stack's spacing in VASP, on 3×3 k-points (61 atoms): 1,348 s on 16 vCPUs (Intel Xeon).", "r²SCAN+rVV10 relaxation of the stack in VASP, on 3×3 k-points (61 atoms): 2,241 s on 16 vCPUs (Intel Xeon).", "r²SCAN+rVV10 energy and dipole of the stack in VASP, on 3×3 k-points (61 atoms): 946 s on 16 vCPUs (AMD EPYC).", "r²SCAN+rVV10 energy and dipole of the stack's lower sheet in VASP, on 3×3 k-points (49 atoms): 588 s on 16 vCPUs (Intel Xeon).", "r²SCAN+rVV10 energy and dipole of the stack's upper sheet in VASP, on 3×3 k-points (12 atoms): 240 s on 16 vCPUs (AMD EPYC)."]}